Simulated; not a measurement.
{"formula": "NaNpO3", "space_group": "Cc", "property": "electric field gradients and quadrupole couplings", "method": {"name": "r²SCAN+U (U = 1 eV on Np)", "program": "dft", "known_error": "In our tests on 74 crystals, none a known magnet or with a U, 83 quadrupole couplings lay typically 10% from the measured ones, but small ones can be far off, and in four salts with nearly degenerate d orbitals Fe's Mössbauer splittings were mostly 1.6 to 3 times too large."}, "notes": ["The gradients are for atoms at rest. Vzz is the tensor's principal value of largest size. A coupling is the size of eQVzz/h, for the isotope's tabulated quadrupole moment Q (Stone, IAEA, INDC(NDS)-0833, 2021). A site's number counts its element's sites in the structure's order.", "Spin–orbit coupling is left out, which can move the gradients at and beside Np. In our tests it moved some heavy elements' by next to nothing, and Bi's in Bi₂Se₃ by over half.", "The gradients are those of the magnetic state, whose order, uneven filling of the orbitals or slight distortion can give a site a gradient or an asymmetry that the structure's symmetry forbids. Where it makes a site's atoms differ, the largest is given. An NQR line leaves out the hyperfine field of that order, which would split it.", "The remaining notes are on the crystal's structure and ground state.", "The ground state's moments on neptunium are the spins alone, without the orbital moments that spin–orbit coupling brings. The real moments on neptunium, and their order, may be quite different, or they may vanish.", "With spin–orbit coupling a gap in r²SCAN+U is usually too narrow, so it needn't be nearer the real one than the gap without.", "r²SCAN+U can choose the wrong magnetic order, or give one to a crystal that really has none."], "caution": "The crystal's structure or ground state is in some doubt; see the notes after the results.", "values": {"sites": {"Na": {"Vzz_1e21_V_per_m2": 1.18, "asymmetry": 0.18, "Vzz_axis": "at 78° to its shortest bond (to O)", "isotope": "23Na", "quadrupole_coupling_size_MHz": 2.97, "highest_NQR_line_MHz": 1.49}, "Np": {"Vzz_1e21_V_per_m2": null}, "O1": {"Vzz_1e21_V_per_m2": 2.49, "asymmetry": 0.48, "isotope": "17O", "quadrupole_coupling_size_MHz": 1.54, "highest_NQR_line_MHz": 0.444}, "O2": {"Vzz_1e21_V_per_m2": 2.42, "asymmetry": 0.5, "isotope": "17O", "quadrupole_coupling_size_MHz": 1.5, "highest_NQR_line_MHz": 0.431}, "O3": {"Vzz_1e21_V_per_m2": 2.06, "asymmetry": 0.38, "isotope": "17O", "quadrupole_coupling_size_MHz": 1.27, "highest_NQR_line_MHz": 0.372}}}, "structure": {"cell": {"a": 9.882, "b": 5.898, "c": 5.859, "beta": 122.74}, "sites": [["Na", "4a", 0, 0.238, 0], ["Np", "4a", 0.2291, 0.25, 0.6874], ["O", "4a", 0.1785, 0.4341, 0.9207], ["O", "4a", 0.2694, 0.077, 0.4334], ["O", "4a", 0.4795, 0.3438, 0.9258]], "relaxed_in": "r²SCAN+U (U = 1 eV on Np)", "starting_structure": "a calculated one, made by putting other elements into a structure from the Materials Project or the Crystallography Open Database and relaxing it with the learned potential PET-OMat"}, "ground_state": {"method": "r²SCAN+U", "program": "dft", "energy_above_hull_meV_per_atom": 59, "magnetic_order": "ferromagnetic", "kind_of_order_is_decided_in_this_method": false}, "notes_on_the_results": {"notes": ["In 10²¹ V/m², Vzz comes out as −20.6 (asymmetry 0.72) at Np. That isn't given as a value, since the f shell may be partly filled, and this calculation can't be relied on for which of its orbitals are filled.", "The remaining notes are on the crystal's structure and ground state.", "The crystal's relaxation began in space group R3c with 10 atoms in the primitive cell, and didn't keep that symmetry.", "Another structure of this formula, one built by analogy with a form of NaUO₃, in space group Pnma, lies 7 meV per atom below the crystal.", "The magnetic order is undecided, since the lowest states are too close to rank with confidence.", "The gap depends on the order: in r²SCAN+U and on the same k-points, another state, with opposed spins and no net moment, has a gap that is 0.33 eV wider.", "The electrons with a U may settle in several states, and this is the lowest that a search found in this cell. An order of f orbitals can distort a crystal far more here than it really does."]}, "run_times": {"this_property": ["r²SCAN+U single point with electric field gradients (10 atoms, 300 k-points, spin-polarised): 61 s on 16 vCPUs (Intel Xeon)."]}}